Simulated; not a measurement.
{"formula": "Sr8As5P", "space_group": "I-4", "property": "orbital make-up of the electronic states", "method": {"name": "r²SCAN+rVV10, with Löwdin's projections of the states", "program": "our DFT code", "known_error": "In our tests on 61 crystals, our DFT code and VASP agreed within 0.05 eV on a centre and 1 point on a share nine times in ten, but another choice of orbitals often changes a share by 10 to 60% of itself, and typically moves a centre by 0.1 eV, or by 0.3 for an early metal's d and 0.7 for a metal's p."}, "notes": ["Our DFT code projects the states on free atoms' orbitals, made orthogonal by Löwdin's method, and our own script averages over energy, so counts and shares are approximate.", "A shell's centre is the mean energy of the middle 80% of its filled states, over all its element's atoms, and its marks are the means around their 10% and 90% points. Its count includes its share of the bonds, so a formally empty shell has one too.", "Energies are from the Fermi level, and states are counted down to −17 eV. A shell may have gaps between its marks, so its centre is a mean and needn't be a level. Weight in a distant band can pull a mark far out, and the centre too.", "Densities of states are of both spins, and are converged to about 5%, except beside narrow peaks and in dips. Those at the Fermi level are averaged over about 0.1 eV, so beside a steep edge they take in its tail.", "The rest of the states lies in shells that aren't named, such as most elements' outer s, or in no orbital, as between the atoms. Most metals' empty p shells aren't projected on, so their neighbours' counts and shares take in part of that weight.", "The empty d shell of Sr is projected on for the shares, and not for the counts.", "The d shell of Sr is wide enough to take in part of the neighbours' states, so its weight at the Fermi level can be too high."], "values": {"filled_shells": {"As 4s": {"electrons_per_atom": 1.8, "centre_eV": -9.07, "lower_mark_eV": -9.3, "upper_mark_eV": -8.9}, "As 4p": {"electrons_per_atom": 4.8, "centre_eV": -0.91, "lower_mark_eV": -2.0, "upper_mark_eV": -0.2}, "P 3p": {"electrons_per_atom": 4.8, "centre_eV": -0.88, "lower_mark_eV": -1.9, "upper_mark_eV": -0.2}}, "states_at_the_fermi_level_per_eV_per_atom": 0.88, "mean_states_per_eV_per_atom_in_ranges_from_the_fermi_level": {"−1.5 to 0 eV": 1.21, "−0.3 to 0 eV": 1.3, "0 to 0.3 eV": 0.42, "0 to 1.5 eV": 0.096}, "shares_at_the_fermi_level_percent": {"As 4p": 67, "Sr 4d": 20, "P 3p": 10, "the rest": 3}, "states_at_the_fermi_level_per_eV_per_atom_of_its_element": {"Sr 4d": 0.31, "As 4s": 0.007, "As 4p": 1.65, "P 3p": 1.25}}, "structure": {"cell": {"a": 9.372, "c": 9.395}, "sites": [["Sr", "8g", 0.069, 0.1838, 0.3043], ["Sr", "8g", 0.0705, 0.3218, 0.9471], ["As", "2a", 0, 0, 0], ["As", "8g", 0.1245, 0.2505, 0.6257], ["P", "2c", 0, 0.5, 0.25]], "relaxed_in": "r²SCAN+rVV10", "starting_structure": "a calculated one from the Alexandria database"}, "ground_state": {"method": "r²SCAN+rVV10", "program": "our DFT code", "energy_above_hull_meV_per_atom": 49, "magnetic_order": "none"}, "notes_on_the_results": {"notes": ["Within 1.5 eV of the Fermi level the density of states, per eV and atom and averaged over about 0.1 eV, is highest (1.80) at −0.95 eV. It stays above half of that from −1.13 to −0.03 eV. Within 1.5 eV of the Fermi level it is lowest (0.000) at the upper end of that range.", "The remaining notes are on the crystal's structure and ground state.", "The ground state's Fermi level lies about 0.5 eV below a gap of about 1.9 eV, with 2 holes between them for every 14 atoms."]}, "run_times": {"this_property": ["Our DFT code, r²SCAN+rVV10 single point with density of states, 2 runs (14 atoms, 6×6×6 k-mesh, 10×10×10 k-mesh for the density of states): 1.8 min each on 16 vCPUs (AMD EPYC).", "Of these, the runs added for the analysis of the shells (methods run: r²SCAN+rVV10) used 29 vCPU-minutes.", "Of these, the runs added for the analysis of the Fermi level (methods run: r²SCAN+rVV10) used 29 vCPU-minutes.", "A calculation may also rest on runs that weren't added for it."]}}